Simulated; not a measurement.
{"formula": "Mg4Ag2In3", "space_group": "P-1", "property": "orbital make-up of the electronic states", "method": {"name": "r²SCAN, with Löwdin's projections of the states", "program": "our DFT code", "known_error": "In our tests on 61 crystals, our DFT code and VASP agreed within 0.05 eV on a centre and 1 point on a share nine times in ten, but another choice of orbitals often changes a share by 10 to 60% of itself, and typically moves a centre by 0.1 eV, or by 0.3 for an early metal's d and 0.7 for a metal's p."}, "notes": ["Our DFT code projects the states on free atoms' orbitals, made orthogonal by Löwdin's method, and our own script averages over energy, so counts and shares are approximate.", "A shell's centre is the mean energy of the middle 80% of its filled states, over all its element's atoms, and its marks are the means around their 10% and 90% points. Its count includes its share of the bonds, so a formally empty shell has one too.", "Energies are from the Fermi level, and states are counted down to −12 eV, or −17 for In 5s and In 5p. A shell may have gaps between its marks, so its centre is a mean and needn't be a level. Weight in a distant band can pull a mark far out, and the centre too.", "Densities of states are of both spins, and are converged to about 5%, except beside narrow peaks and in dips. Those at the Fermi level are averaged over about 0.1 eV, so beside a steep edge they take in its tail.", "These states are calculated without spin–orbit coupling, which would split In 5p.", "The remaining notes are on the crystal's structure and ground state.", "The crystal's structure is within 0.1 Å of space group C2/m."], "caution": "Some of these results are doubtful; see the notes after them.", "values": {"filled_shells": {"Ag 4d": {"electrons_per_atom": 9.8, "centre_eV": -5.26, "lower_mark_eV": -5.7, "upper_mark_eV": -4.5}, "In 5s": {"electrons_per_atom": 1.5, "centre_eV": -5.62, "lower_mark_eV": -8.4, "upper_mark_eV": -1.3}, "In 5p": {"electrons_per_atom": 3.0, "centre_eV": -3.05, "lower_mark_eV": -6.4, "upper_mark_eV": -0.6}}, "states_at_the_fermi_level_per_eV_per_atom": 0.34, "mean_states_per_eV_per_atom_in_ranges_from_the_fermi_level": {"−1.5 to 0 eV": 0.34, "−0.3 to 0 eV": 0.33, "0 to 0.3 eV": 0.33, "0 to 1.5 eV": 0.35}, "shares_at_the_fermi_level_percent": {"In 5p": 44, "In 5s": 10, "Ag 4d": 3, "the rest": 43}, "states_at_the_fermi_level_per_eV_per_atom_of_its_element": {"Ag 4d": 0.045, "In 5s": 0.1, "In 5p": 0.45}}, "structure": {"cell": {"a": 4.377, "b": 5.308, "c": 9.218, "alpha": 104.82, "beta": 90.1, "gamma": 114.08}, "sites": [["Mg", "2i", 0.0017, 0.005, 0.3252], ["Mg", "2i", 0.3313, 0.6627, 0.1078], ["Ag", "2i", 0.3313, 0.6612, 0.7813], ["In", "1a", 0, 0, 0], ["In", "2i", 0.3324, 0.6666, 0.4411]], "relaxed_in": "r²SCAN", "starting_structure": "a calculated one from the Alexandria database"}, "ground_state": {"method": "r²SCAN", "program": "our DFT code", "energy_above_hull_meV_per_atom": 53, "magnetic_order": "none"}, "notes_on_the_results": {"notes": ["Within 1.5 eV of the Fermi level the density of states, per eV and atom and averaged over about 0.1 eV, is highest (0.38) at +1.15 eV. Within 1.5 eV of the Fermi level it is lowest (0.30) at +0.35 eV.", "The rest of the states lies in shells that aren't named, such as most elements' outer s, or in no orbital, as between the atoms. At the Fermi level it is so large that the named shells are a poor description. Most metals' empty p shells aren't projected on, so their neighbours' counts and shares take in part of that weight."]}, "run_times": {"this_property": ["Our DFT code, r²SCAN single point with density of states (9 atoms, 288 k-points, 1,904-point k-mesh for the density of states): 62 s on 16 vCPUs (AMD EPYC)."]}}